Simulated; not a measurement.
{"property": "adsorption energy", "adsorbate": "CF2", "adsorbate_name": "difluorocarbene", "adsorbate_formula": "CF2", "surface": "Ru(0001), with a quarter layer of O in hcp hollows (2×2)", "series": ["Adsorption of CFx on Ru(0001), with a quarter layer of O in hcp hollows (2×2), changing the number of F", "Adsorption of CF2 on metals with adsorbed O, changing the metal, with its usual cover of O", "Adsorption of CF2 on the metals, nitrides and oxides that meet in selective deposition, changing the surface", "Adsorption of CF2 on Ru(0001), changing how the surface is ended"], "definition": "The energy of the slab with one adsorbate, less those of the relaxed clean slab and the free adsorbate, so that a negative one means binding. It has no zero-point, thermal or spin–orbit term.", "method": "Plane-wave PAW DFT, with a dipole correction and Gaussian smearing of 0.2 eV, extrapolated to none. r²SCAN+rVV10 relaxed the slabs at a cutoff of 570 eV with a shifted 2×2 mesh, and their energies are single points with a shifted 3×3 mesh. rev-vdW-DF2 and vdW-DF2 each relaxed the lowest structure and its references again, with no search of its own (so a looser form may be lower in it) and with the slab scaled to its own lattice, at 510 eV (570 for vdW-DF2). The free adsorbate is in a box, at Γ with 0.01 eV of smearing. The DFT code's cutoffs are the middle of a smooth edge, and its single points have its search for lower electronic states. The slab's runs have no spin.", "slab": "The slab was cut from the bulk crystal, with 4 atomic layers. The lowest 2 are held at the bulk's places. Its cell has 64 Ru and 4 O, and one adsorbate on one side, which is 0.99 per nm².", "search": "The learned potential PET-MAD with D3 and another learned potential proposed poses from 208 starts and 24 further moves. DFT took a few steps in 13 trials, and went on to relax 6. The search was for the whole molecule, and didn't look for its reactions, whose products may lie much lower. Starts were put in contact, so a barrier may lie between the gas and a structure here.", "known_errors": "This sort of face wasn't checked against measurements. On others r²SCAN+rVV10 mostly bound small adsorbates too strongly, with mean errors of 23% for atoms, radicals and CO on bare metals, 31% for other molecules there and 41% on bare conducting compounds. Against the RPA on its own structures, on Cu, Ru, Mo and TiN, r²SCAN+rVV10 bound molecules more strongly by 0.42 eV on average (44%, in 38 cases), and atoms and radicals by 0.45 eV (12%, in 17). rev-vdW-DF2 did so by 21% and 13%. In 70 random cases, two searches that were at least as thorough as this one differed by over 0.05 eV in five (by up to 1.2 eV, or about 50%), and in a sixth only one of them found a minimum with the molecule whole. So a lower structure is missed in a few per cent or more. In 25 cases, 1.3 to 2 times the area moved the energy by 0.02 eV on average (1%), and 0.19 at most. On ten metallic faces two more held layers moved CO's and O's energies by 0.06 eV on average (2%), and by 0.13 at most.", "adsorption_energy_eV": {"r²SCAN+rVV10": -2.83, "rev-vdW-DF2": -2.59, "vdW-DF2": -1.94}, "agreement": "The 3 functionals agree on the sign. They span 0.89 eV, or 31% of r²SCAN+rVV10's value.", "lower_product_from_another_start": {"about": "So in r²SCAN+rVV10 the whole adsorbate is at best metastable. The barrier to this wasn't calculated and may be high, and other products may lie lower.", "binding": "It is split into CF (bonded to the surface's Ru) and F (bonded to the surface's Ru). Within the adsorbate 1 C–F bond opened.", "energy_from_the_same_zero_eV": {"r²SCAN+rVV10": -3.49, "rev-vdW-DF2": -3.22, "vdW-DF2": -2.78}}, "in_r²SCAN+rVV10": {"geometry": {"about": "A bond here is a distance within 0.4 Å of the sum of two covalent radii, or 0.3 Å with H.", "binding": "Its C is bonded to 2 Ru of the surface; 1 of its F is bonded to 1 Ru of the surface.", "bonds_to_the_surface": {"adsorbate C (which had bonds to 2 F) to surface Ru (which had 1 O among its neighbours)": {"ang": [2.04, 2.04], "bond_index_ICOBI": [0.67, 0.67]}, "adsorbate F (which had bonds to 1 C) to surface Ru": {"ang": [2.4], "bond_index_ICOBI": [0.09]}}, "height_of_its_lowest_C_over_the_outermost_O_ang": 0.48, "its_most_changed_bonds_free_and_adsorbed_ang": {"C–F": [[1.305, 1.421], [1.305, 1.333]]}, "angles_free_and_adsorbed_deg": {"at its bonded C": [[104.5], [103.4]]}, "largest_move_in_the_slab_but_for_H_ang": {"O": 0.1}, "shortest_distance_to_its_periodic_images_ang": 9.05}, "parts_of_the_energy_eV": {"straining_the_slab": 0.16, "straining_the_adsorbate": 0.23, "joining_the_two_in_those_shapes": -3.22}, "rVV10's_term_within_the_whole_eV": -0.27, "bader_charges_e": {"net_on_the_adsorbate's_atoms": -0.44, "at_its_closest_bonds_before_and_after": {"adsorbate C (which had bonds to 2 F)": [1.37, 0.86], "surface Ru (which had 1 O among its neighbours)": [0.24, 0.35], "adsorbate F (which had bonds to 1 C)": [-0.69, -0.63], "surface Ru": [-0.01, 0.11]}}, "dipole_of_the_free_adsorbate_debye": 0.68, "work_function_clean_and_covered_eV": [5.29, 5.5], "d_band_centre_of_the_clean_site_from_the_fermi_level_eV": {"Ru": -1.81}, "vibrations": {"about": "Harmonic and unscaled. The slab is fixed but for atoms bonded to the adsorbate (unless 6.5 or more times as heavy as their partner), so some modes are partly the slab's. The zero-point change is with all of it fixed. The adsorbed list has only modes with over 12% of their kinetic energy on the adsorbate. Modes against the surface are rough, and those under 100 cm⁻¹ aren't listed.", "free_per_cm": [1214, 1086, 669], "adsorbed_per_cm": [1114, 810, 582, 577, 295, 278, 178, 148], "change_of_zero_point_energy_on_adsorption_eV": 0.07}, "other_relaxed_structures": [{"binding": "Its C is bonded to 1 Ru of the surface.", "closest_bonds": ["adsorbate C (which had bonds to 2 F) to surface Ru, 1.92 Å"], "energy_from_the_same_zero_eV": -2.71}], "structure": {"about": "In Å, from the slab's nearest atom, with z along the outward normal.", "cell_ang": [[10.788, 0.0, 0.0], [-5.394, 9.343, 0.0], [0.0, 0.0, 24.0]], "adsorbate": ["C 0.84 1.02 1.55", "F 1.98 0.36 2.09", "F 0.17 1.40 2.64"], "nearest_atoms_of_the_slab": ["Ru 0.00 0.00 0.00", "Ru 1.30 2.25 0.00", "Ru 2.71 -0.06 -0.16", "O 2.80 3.09 1.09", "O 0.02 -1.72 1.09", "Ru -1.30 2.25 -0.11", "Ru 1.44 -2.45 -0.08", "Ru 4.14 2.23 -0.08", "O -2.69 3.06 1.06", "Ru 1.32 0.74 -2.17"]}}, "as_the_other_functionals_relaxed_it": {"rev-vdW-DF2": {"lattice_longer_by_percent": 0.5, "binding": "Its C is bonded to 2 Ru of the surface.", "bond_from_its_C_to_Ru_ang": 2.05}, "vdW-DF2": {"lattice_longer_by_percent": 3.6, "binding": "Its C is bonded to 2 Ru of the surface.", "bond_from_its_C_to_Ru_ang": 2.1}}, "orbital_levels_from_the_vacuum_eV": {"about": "An empty level within 1.2 eV of the vacuum is left out.", "r²SCAN+rVV10": {"free_adsorbate": {"highest_filled": -7.59, "lowest_empty": -3.33}}}, "runs_below": "They are those on the slab with its adsorbate, and any that ran out of memory. The references' had like inputs, and are left out with their warnings. The first steps were stopped after six on purpose, which the DFT code can call a failure.", "run_times": ["relaxations with a learned potential, and not DFT (71 atoms): 17 s on one shared H100.", "search for poses with the learned potential PET-MAD-S 1.6.0 and D3 (71 atoms): 349 s on 16 vCPUs (Intel Xeon).", "r²SCAN+rVV10 first steps from several poses in the DFT code, 4 runs (71 atoms): 319 to 731 s each on 8 vCPUs (AMD EPYC, Intel Xeon).", "r²SCAN+rVV10 relaxation, 3 runs (71 atoms): 66 to 178 s each on 8 vCPUs (AMD EPYC).", "r²SCAN+rVV10 forces at displaced structures, for vibrations, in the DFT code (71 atoms): 1,056 s on 8 vCPUs (AMD EPYC).", "r²SCAN+rVV10 single point, 3 runs (71 atoms): 239 to 539 s each on 8 vCPUs (AMD EPYC).", "rev-vdW-DF2 relaxation, 2 runs (71 atoms): 73 to 82 s each on 8 vCPUs (AMD EPYC).", "rev-vdW-DF2 single point, 2 runs (71 atoms): 71 to 97 s each on 8 vCPUs (AMD EPYC).", "vdW-DF2 relaxation, 2 runs (71 atoms): 121 to 162 s each on 8 vCPUs (AMD EPYC).", "vdW-DF2 single point, 2 runs (71 atoms): 102 to 103 s each on 8 vCPUs (AMD EPYC)."]}